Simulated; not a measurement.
{"series": "The residual resistivity of W (bcc) with Hf on sites of W", "what_changes": "their number", "about": "These values are gathered from the members' own records, and the series may have further members that aren't given here. A pair of members is compared in the methods that have both. The methods disagree on it if two put it in opposite orders, each by more than any stated margin, and it's otherwise too close to tell if one is within that margin. Signs are counted likewise. A percentage is null where the mean size is within the margin. Agreement between methods doesn't show that they're right.", "quantities": [{"quantity": "the residual resistivity, in µΩ·cm", "methods_and_checks": ["The Kubo–Greenwood formula on plane-wave DFT in VASP, with our own extrapolation from an added scattering rate η to none, in three random supercells of about 200 sites, with their atoms at rest after relaxations by a learned potential and then PBEsol. The cells' scatter leaves a value unsure by several per cent or more, in all the methods alike, so close members' order is unsure. We didn't calculate whether a crystal would hold so much disorder. We compared about 680 of our results with about 3 defects for each 100 sites, in PBEsol, with the dilute limit by another method and program, which they needn't match exactly. In hosts with ample carriers, about 530 defects with no spin gave a median of 0.99 times that limit, with four fifths between 0.78 and 1.22 times, and all between 0.3 and 2.5. Another 70 weak scatterers, whose limit is under 5 µΩ·cm, gave 0.8 to 2.3 times, and 34 that were run with spin 0.2 to 1.9. In semimetals and other hosts with few carriers, 46 gave 0.1 to 3.3 times. That leaves out the cases that we call unresolved and ten whose guests lay in another place, and no larger amount was compared. The functionals share these errors, so their spread is no bound on them. This method narrowly passed its lab check on crystals. r²SCAN (or PBEsol, for three with moments) was off by a factor of 1.32 on average, where our limit for passing is 1.35, against the measured residual resistivities of 21 crystals with 2 to 26% of vacancies or solutes. It gave 0.6 to 1.3 times the measured value, but 3.5 times for one nitride whose perfect crystal is unstable. It put in the right order all ten pairs that differ only in amount, and whose measured values differ by over 20%. None had interstitials or exchanged atoms, and none was of NiAl, TiN, Ru, Mo, Rh or Ir."], "members": [{"member": "3.0 for each 100 of all its sites", "note": "In r²SCAN, PBEsol and LDA a higher range of η moves the value by over 20%. Spin–orbit coupling, which these values lack, raised the resistivity of a lone defect of their sort by 37% in our other runs.", "r²SCAN": 4.2, "PBEsol": 3.9, "LDA": 3.8}, {"member": "12.0 for each 100 of all its sites", "note": "Spin–orbit coupling, which these values lack, raised the resistivity of a lone defect of their sort by 37% in our other runs.", "r²SCAN": 18.3, "PBEsol": 16.4, "LDA": 14.9}], "agreement": {"margin": 2.0, "all methods": {"on_each_member's_sign": {"agree": 2, "disagree": 0}, "on_each_pair's_order": {"agree": 1, "disagree": 0}}, "PBEsol against r²SCAN": {"on_each_member's_sign": {"agree": 2, "disagree": 0}, "on_each_pair's_order": {"agree": 1, "disagree": 0}, "mean_difference": -1.1, "mean_absolute_difference_as_percent_of_the_mean_size": 9.8, "mean_absolute_difference_in_changes_between_members_as_percent_of_their_mean_size": 11.3}, "LDA against r²SCAN": {"on_each_member's_sign": {"agree": 2, "disagree": 0}, "on_each_pair's_order": {"agree": 1, "disagree": 0}, "mean_difference": -1.9, "mean_absolute_difference_as_percent_of_the_mean_size": 16.9, "mean_absolute_difference_in_changes_between_members_as_percent_of_their_mean_size": 21.3}}}]}